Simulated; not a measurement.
{"formula": "Sr2TaPt7P3", "space_group": "I-4m2", "property": "band gap", "method": {"name": "HSE06, without phonons or spin–orbit coupling, but for the values that name the coupling", "program": "dft", "known_error": "In our tests HSE06 closed several narrow gaps, of up to 0.3 eV, and an optical one of 0.75 eV. A zero can also be false where the real crystal has a lower symmetry."}, "values": {"band_gap_eV": 0.0, "band_gap_with_spin_orbit_eV": 0.0}, "structure": {"cell": {"a": 4.119, "c": 27.203}, "sites": [["Sr", "4e", 0, 0, 0.1662], ["Ta", "2a", 0, 0, 0], ["Pt", "2b", 0, 0, 0.5], ["Pt", "4e", 0, 0, 0.2923], ["Pt", "4f", 0, 0.5, 0.0686], ["Pt", "4f", 0, 0.5, 0.5691], ["P", "2c", 0, 0.5, 0.25], ["P", "4e", 0, 0, 0.3796]], "relaxed_in": "r²SCAN", "starting_structure": "a calculated one, made by putting other elements into a structure from the Materials Project or the Crystallography Open Database and relaxing it with the learned potential PET-OMat"}, "ground_state": {"method": "r²SCAN", "program": "dft", "energy_above_hull_meV_per_atom": 31, "band_gap_eV": 0.0, "band_gap_with_spin_orbit_eV": 0.0, "magnetic_order": "none"}, "notes_on_the_results": {"notes": ["When HSE06 is made self-consistent with spin–orbit coupling, there is still no gap."]}, "run_times": {"this_property": ["HSE06 single point with band energies (13 atoms, 81 k-points, bands at 7 k-points): 41 s on 16 vCPUs (AMD EPYC).", "r²SCAN+SOC single point with band energies (13 atoms, 128 k-points, with a search for the band edges over many further k-points): 65 s on 16 vCPUs (AMD EPYC).", "HSE06+SOC single point with band energies (13 atoms, 81 k-points, bands at 4 k-points): 3.7 min on 32 vCPUs (AMD EPYC).", "Together these used 2.4 vCPU-hours."]}}